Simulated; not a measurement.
{"formula": "Ba2CaPd3O6", "space_group": "Fmmm", "property": "Seebeck coefficient against doping and temperature", "of": {"carriers": "electrons"}, "method": {"name": "Boltzmann equation at a constant relaxation time, on r²SCAN's bands with spin–orbit coupling", "program": "The DFT code and BoltzTraP2 26.3.1", "known_error": "In our only tests with gaps over 1 eV in r²SCAN, on three oxides and TiCoSb, whose gaps reach 2.2 eV, it fell short of all 14 measured coefficients, typically by a third."}, "notes": ["BoltzTraP2 interpolated the bands from 65 k-points that symmetry leaves distinct, and misses further points near the edges by about 2 meV.", "Each mass is that of one parabolic band with as many electrons and the same conductivity or Seebeck coefficient.", "The values without an axis are for grains of all orientations side by side.", "While one sign of carrier conducts, the coefficient depends on how the relaxation time changes with energy, and not on its length. The second set of values has scattering in proportion to the density of states, which in doped crystals missed measurements by more, nearly always falling short, and sometimes had the wrong sign.", "Doping only moves the Fermi level in the static crystal's bands, which is crude at 10²¹ per cm³. Phonon drag and polarons are left out, and whether the crystal can be so doped or so heated isn't calculated.", "The remaining notes are on the crystal's structure and ground state.", "In our tests on compounds of Rh, Ir, Pd, Pt or Au with oxygen or a halogen, the gap in r²SCAN was typically 30 to 50% narrower than HSE06's, which may itself be too wide."], "caution": "Some of these results are doubtful; see the notes after them.", "structure": {"cell": {"a": 8.768, "b": 11.472, "c": 15.015}, "sites": [["Ba", "8f", 0.25, 0.25, 0.25], ["Ba", "8h", 0, 0.2319, 0], ["Ca", "8i", 0, 0, 0.3291], ["Pd", "8g", 0.3257, 0, 0], ["Pd", "16n", 0.1584, 0, 0.1516], ["O", "16m", 0, 0.1175, 0.1947], ["O", "32p", 0.1875, 0.1171, 0.3986]], "relaxed_in": "r²SCAN", "starting_structure": "a measured one from the Crystallography Open Database"}, "values": {"net_doping_per_cm3": [1e+18, 1e+19, 1e+20, 1e+21], "seebeck_coefficient_microvolt_per_K": {"300 K": [-741, -542, -344, -149], "600 K": [-786, -587, -388, -187], "900 K": [-810, -615, -416, -216]}, "seebeck_coefficient_with_scattering_by_density_of_states_microvolt_per_K": {"300 K": [-681, -483, -289, -114], "600 K": [-759, -561, -363, -167], "900 K": [-794, -601, -403, -205]}, "seebeck_coefficient_by_axis_microvolt_per_K": {"a": {"300 K": [-748, -550, -352, -155], "600 K": [-789, -591, -392, -190], "900 K": [-805, -610, -412, -210]}, "b": {"300 K": [-736, -538, -340, -142], "600 K": [-779, -581, -382, -181], "900 K": [-808, -610, -412, -212]}, "c": {"300 K": [-724, -526, -329, -142], "600 K": [-789, -591, -392, -196], "900 K": [-836, -646, -448, -253]}}, "conductivity_over_relaxation_time_1e18_per_ohm_m_s": {"300 K": [0.0092, 0.092, 0.91, 8.2], "600 K": [0.0059, 0.059, 0.58, 5.3], "900 K": [0.004, 0.04, 0.4, 3.7]}, "conductivity_over_relaxation_time_by_axis_1e18_per_ohm_m_s": {"a": {"300 K": [0.014, 0.14, 1.4, 13], "600 K": [0.0093, 0.093, 0.92, 8.4], "900 K": [0.0064, 0.064, 0.63, 5.8]}, "b": {"300 K": [0.01, 0.1, 1.0, 9.2], "600 K": [0.0064, 0.064, 0.63, 5.6], "900 K": [0.0043, 0.043, 0.42, 3.8]}, "c": {"300 K": [0.0033, 0.033, 0.33, 2.7], "600 K": [0.002, 0.02, 0.2, 1.8], "900 K": [0.0015, 0.015, 0.15, 1.4]}}, "undoped_seebeck_coefficient_microvolt_per_K": {"900 K": -173}, "undoped_seebeck_coefficient_with_scattering_by_density_of_states_microvolt_per_K": {"900 K": 64}, "undoped_seebeck_coefficient_by_axis_microvolt_per_K": {"a": {"900 K": -106}, "b": {"900 K": -734}, "c": {"900 K": 302}}, "undoped_conductivity_over_relaxation_time_1e18_per_ohm_m_s": {"900 K": 0.0003}, "undoped_conductivity_over_relaxation_time_by_axis_1e18_per_ohm_m_s": {"a": {"900 K": 0.00051}, "b": {"900 K": 0.00022}, "c": {"900 K": 0.00019}}, "undoped_carriers_of_each_sign_per_cm3": {"900 K": 4.3e+16}, "fermi_level_above_the_conduction_band_bottom_eV": {"300 K": [-0.16, -0.1, -0.04, 0.03], "600 K": [-0.38, -0.26, -0.14, -0.01], "900 K": [-0.62, -0.44, -0.26, -0.07]}, "conductivity_mass_in_electron_masses": {"300 K": [3.1, 3.1, 3.1, 3.4], "600 K": [4.8, 4.8, 4.8, 5.3], "900 K": [7.0, 7.0, 7.0, 7.7]}, "seebeck_mass_in_electron_masses": {"300 K": [6.8, 6.8, 6.7, 6.0], "600 K": [4.8, 4.8, 4.8, 4.3], "900 K": [4.0, 4.0, 3.9, 3.7]}, "highest_power_factor_over_relaxation_time_1e10_W_per_m_K2_s": {"300 K": 19, "600 K": 19, "900 K": 17}, "doping_at_that_power_factor_per_cm3": {"300 K": 7e+20, "600 K": 9e+20, "900 K": 1e+21}, "seebeck_coefficient_at_that_power_factor_microvolt_per_K": {"300 K": -181, "600 K": -198, "900 K": -216}, "gap_of_these_bands_eV": 1.7}, "ground_state": {"method": "r²SCAN", "program": "dft", "energy_above_hull_meV_per_atom": 0, "magnetic_order": "none"}, "notes_on_the_results": {"notes": ["The bands have a gap of 1.70 eV, against a gap of 1.71 eV without spin–orbit coupling.", "Within 0.3 eV of their bottom, the conduction bands have minima at the zone-boundary point k = (0, 1, 1) (one valley), at a point near k = (0.33, 0, 1) (2 valleys, 0.01 eV higher), at a point near k = (0.4, 0, 1) (2 valleys, 0.03 eV higher), at a point near k = (0, 0, 0.37) (2 valleys, 0.20 eV higher) and further off at other points. Here k is in the reciprocal axes of the conventional cell. Valleys with a barrier of under 15 meV between them count as one.", "The undoped values hang on the gap, and the coefficient above all on the assumption that electrons and holes have the same relaxation time. At 900 K the two sets disagree even in its sign, so the bands alone don't settle it. At 900 K they hold only for a perfect crystal, since a real one's defects can outnumber so few carriers. At 900 K the coefficient can be tens of μV/K off, since the sums count no state over 18 kT from the Fermi level. At 300 and 600 K the gap is too wide for the sums to give them.", "The highest power factor is sought among the dopings of 10¹⁷ to 10²¹ per cm³ that give the coefficient the carriers' own sign, and leave the Fermi level within 0.5 eV of the gap. At 900 K it is still rising at one of those limits."]}, "run_times": {"this_property": ["r²SCAN+SOC single point with band energies, 2 runs (24 atoms, 32 k-points): 34 s (bands at 27 k-points) and 71 s (bands at 78 k-points) on 16 vCPUs (AMD EPYC).", "BoltzTraP2, band interpolation and Boltzmann transport (24 atoms, 18 bands, 65 irreducible k-points): 4 s on 4 vCPUs (AMD EPYC).", "BoltzTraP2, band interpolation and search for valleys (24 atoms, 18 bands, 65 irreducible k-points): 2 s on 4 vCPUs (AMD EPYC).", "Together these used 28 vCPU-minutes."]}}